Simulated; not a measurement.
{"formula": "TiCuGa", "space_group": "Immm", "property": "magnetic ground state among collinear orders", "method": {"name": "r²SCAN", "program": "dft", "known_error": "On metals with no moment on V to Ni or in an f shell in our tests, it told rightly whether a magnet has a net moment or is an antiferromagnet in 4 of 7, gave moments to 7 of 18 that have no magnetic order, and made weak magnets' moments several times too large. Its competing phases and elements may have used any of our builds. Put on one zero, their energies agreed within 0.13 meV per atom in nine of ten, but about one magnetic run in fifty ended in another state."}, "notes": ["The moments are spins alone, and a site's is that within a sphere whose radius is about 0.4 of its atom's shortest bond.", "r²SCAN can give a metal moments that are too large, or that the real one lacks, and can choose the wrong order."], "caution": "Some of these results are doubtful; see the notes after them.", "values": {"magnetic_order": "antiferromagnetic", "kind_of_order_is_decided_in_this_method": true, "net_moment_μB_per_formula_unit": 0.0, "site_moments_μB": {"Ti": [0.55, -0.55]}, "list_of_orders": [{"order": "the ground state's order (spins opposed in none of the Ti–Ti pairs at 2.79 Å, all at 4.14 Å, half at 4.19 Å and all at 7.28 Å)", "energy_meV_per_magnetic_atom": -6.5}, {"order": "spins opposed in none of the Ti–Ti pairs at 2.79 Å, none at 4.14 Å, all at 4.19 Å and none at 7.28 Å", "energy_meV_per_magnetic_atom": -5.6}, {"order": "spins opposed in none of the Ti–Ti pairs at 2.79 Å, all at 4.14 Å, half at 4.19 Å and none at 7.28 Å", "energy_meV_per_magnetic_atom": -4.4}, {"order": "spins opposed in none of the Ti–Ti pairs at 2.79 Å, half at 4.14 Å, 3/4 at 4.19 Å and half at 7.28 Å", "energy_meV_per_magnetic_atom": -3.5}, {"order": "parallel spins", "energy_meV_per_magnetic_atom": 0}, {"order": "spins opposed in all of the Ti–Ti pairs at 2.79 Å, all at 4.14 Å, half at 4.19 Å and none at 7.28 Å (0.2 μB on Ti)", "energy_meV_per_magnetic_atom": 33}]}, "structure": {"cell": {"a": 4.138, "b": 5.731, "c": 7.279}, "sites": [["Ti", "4g", 0, 0.2559, 0], ["Cu", "4i", 0, 0, 0.3351], ["Ga", "4j", 0.5, 0, 0.1705]], "relaxed_in": "r²SCAN", "starting_structure": "a calculated one from the Alexandria database"}, "ground_state": {"method": "r²SCAN", "program": "dft", "energy_above_hull_meV_per_atom": 37}, "notes_on_the_results": {"notes": ["By their coarse meshes of k-points, the list's energies can be several meV off.", "The crystal lies 37 meV per atom above another structure of this formula, one built by analogy with a form of HfCuGa, in space group P6_3/mmc.", "Spins are parallel out to 2.93 Å, and opposed in all of the Ti–Ti pairs at 4.14 Å and in half at 4.19 Å. The spins form alternating (101) layers, 3.6 Å apart.", "This is the lowest state found from 14 collinear starts. The list's distances and energies, per Ti, are from rougher runs with fewer k-points, on the structure relaxed from parallel spins. With the two compared states relaxed and with the full k-points, this state lies 7.5 meV per Ti below parallel spins. The list leaves out further states, from −1.9 up."]}}